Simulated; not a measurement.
{"formula": "CsUCl4", "space_group": "C2/c", "property": "magnetic ordering temperature, exchange couplings and magnons", "method": {"name": "r²SCAN+U (U = 1 eV on uranium) fit to collinear orders' energies, with a classical Monte Carlo", "program": "The DFT code and UppASD 6.0.2", "known_error": "Our tests had too few crystals with such spins to give its error."}, "notes": ["These values belong to the calculated collinear order, which may well not be the real one, and another order would have others.", "The couplings are from the energies of collinear orders, with the relaxed crystal held. 12 runs were made, in cells of up to 24 atoms. The k-meshes have 24 to 48 points.", "The Curie–Weiss temperature is much rougher than an ordering temperature, and can have the wrong sign where couplings compete.", "With the same couplings, quantum spins S would have mean-field and Curie–Weiss temperatures (S + 1)/S times as large as these classical ones.", "With a U the couplings and magnons may still be too strong. Classical spins order too low, which can hide that in the temperature.", "The remaining notes are on the crystal's structure and ground state.", "The ground state's moments on uranium are the spins alone, without the orbital moments that spin–orbit coupling brings. The real moments on uranium, and their order, may be quite different, or they may vanish.", "The ground state's two gaps alone don't show whether spin–orbit coupling has inverted the bands.", "In our tests on UO₂, CeO₂ and CeF₃, the gap in r²SCAN+U was about 1 to 3 eV too narrow (against the measured gaps in Chen and Kaltsoyannis, J. Phys. Chem. C 126, 11426, 2022; Lukens et al., Chemical Science, 2023; and Itoh et al., Journal of Luminescence, 2009).", "r²SCAN+U can choose the wrong magnetic order, or give one to a crystal that really has none."], "caution": "Some of these results are doubtful; see the notes after them.", "values": {"curie_temperature_K": null}, "structure": {"cell": {"a": 8.591, "b": 14.735, "c": 6.868, "beta": 103.05}, "sites": [["Cs", "4e", 0, 0.1466, 0.25], ["U", "4e", 0, 0.499, 0.25], ["Cl", "8f", 0.0829, 0.3509, 0.5252], ["Cl", "8f", 0.2358, 0.0483, 0.9271]], "relaxed_in": "r²SCAN+U (U = 1 eV on uranium)", "starting_structure": "a calculated one from the Alexandria database"}, "ground_state": {"method": "r²SCAN+U", "program": "dft", "energy_above_hull_meV_per_atom": 65, "magnetic_order": "ferromagnetic", "kind_of_order_is_decided_in_this_method": false}, "notes_on_the_results": {"notes": ["Because of the f moments of U, none of the figures below is given as a value.", "They are fitted to E = −Σ J e·e over pairs of unit vectors, so a positive J favours parallel spins. There are 4 couplings, out to 8.5 Å, which take in those of longer bonds. Of the couplings, 2 are too small to tell from none, and taken as none. The fit misses the energies by 0.26 meV per spin, where those energies span 130 meV per spin. The spins are U 3.0 μB, by the orders' net moments. Spin–orbit coupling is left out, and the functional describes the f moments of U badly, so what follows may be far from the truth.", "The chief couplings in meV, each with the first atom's number of such neighbours: U–U +63.8 (2 at 3.43 Å), +13.6 (2 at 6.87 Å).", "All of one atom's couplings add up to: U +155 meV.", "In the model this order is stable against every small turn, so no spiral, canting or other order lies lower.", "In a classical Monte Carlo (UppASD) it orders at 21 K, against 599 K in mean field. Its couplings of over a twentieth of the strongest join the spins only into chains. The Monte Carlo's figure then rests on what little holds the order together, and on the shape of the sample that was simulated, so it isn't given as a value. Whether and where the real crystal orders would also depend on quantum fluctuations and on the anisotropy, which is left out. The Curie–Weiss temperature is +599 K for these classical spins.", "Magnons, by UppASD's linear spin-wave theory without anisotropy: their band is 170 meV wide, and some spins twist almost freely, at least in one direction, so no stiffness is given for the long waves.", "The remaining notes are on the crystal's structure and ground state.", "The magnetic order is undecided, since the lowest states are too close to rank with confidence."]}, "run_times": {"this_property": ["r²SCAN+U single point, 2 runs (12 atoms, 48 k-points, spin-polarised): 1.9 to 3.2 min each on 4 vCPUs (Intel Xeon).", "r²SCAN+U single point, 10 runs (24 atoms, 24 k-points, spin-polarised): 51 s to 1.7 min each on 16 vCPUs (Intel Xeon), summing to 12 min.", "UppASD, classical Heisenberg Monte Carlo temperature scan with the model's ground state and spin waves (2 spins and 4 couplings per cell, supercells of some thousands of spins): 20 s on 16 vCPUs (Intel Xeon).", "Together these used 3.7 vCPU-hours."]}}